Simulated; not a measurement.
{"formula": "Ca2BiGaO6", "space_group": "P2_1/c", "property": "band gap", "method": {"name": "HSE06, without phonons or spin–orbit coupling, but for the values that name the coupling", "program": "dft", "known_error": "In our tests on 31 oxides and halides of Zn, Cd, Ga, In, Ge, Sn or Sb, HSE06's gap was nearly always narrower than the measured one, by 0.55 eV on average."}, "notes": ["The change that spin–orbit coupling makes to the gap is from HSE06 made self-consistent with it.", "Coordinates of k are in the reciprocal axes of the conventional cell."], "values": {"band_gap_eV": 2.75, "gap_type": "indirect", "valence_top_at": "zone-boundary point k = (0.5, 0.5, −0.5)", "conduction_bottom_at": "Γ", "least_direct_gap_eV": 2.8, "least_direct_gap_at": "Γ", "band_gap_with_spin_orbit_eV": 2.77, "least_direct_gap_with_spin_orbit_eV": 2.81}, "structure": {"cell": {"a": 5.487, "b": 5.65, "c": 9.539, "beta": 124.71}, "sites": [["Ca", "4e", 0.2663, 0.0554, 0.7512], ["Bi", "2a", 0, 0, 0], ["Ga", "2d", 0.5, 0, 0.5], ["O", "4e", 0.1553, 0.0369, 0.2575], ["O", "4e", 0.2585, 0.6955, 0.0529], ["O", "4e", 0.3626, 0.2083, 0.0536]], "relaxed_in": "r²SCAN", "starting_structure": "a calculated one from the Alexandria database"}, "ground_state": {"method": "r²SCAN", "program": "dft", "energy_above_hull_meV_per_atom": 8, "band_gap_eV": 1.91, "band_gap_with_spin_orbit_eV": 1.93, "magnetic_order": "none"}, "run_times": {"this_property": ["HSE06 single point with band energies, 2 runs (20 atoms): 28 s (18 k-points, bands at 1 k-point) and 41 s (40 k-points, bands at 6 k-points) on 16 vCPUs (AMD EPYC).", "HSE06+SOC single point with band energies (20 atoms, 18 k-points, bands at 1 k-point): 2.4 min on 16 vCPUs (AMD EPYC).", "Together these used 57 vCPU-minutes."]}}